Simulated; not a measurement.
{"formula": "Al2SbAs", "space_group": "P-4m2", "property": "a dopant's or impurity's charge states, levels and formation energy", "of": {"defect": "B on Al's site"}, "series": ["Guests on Al's site in Al2SbAs (P-4m2)", "B on Al's site in different crystals"], "results": {"r²SCAN+rVV10": {"method": {"name": "r²SCAN+rVV10 supercell at one k-point, searched from several starting structures in PBEsol, corrected for its size, and set against HSE06's band edges, with the energies of the states that are stable or nearly so from a larger supercell of 96 atoms at four k-points", "program": "VASP 6.6.1 for the supercells and the alignment of the band edges, and our DFT code for the host's permittivities, gap in HSE06 and competing phases, with our own scripts for the search, the relaxations and the size correction", "known_error": "As it's run here, against 16 measured levels of s and p elements on a site (12 in Si or Ge), this method was 0.09 eV off on average, or 7% of the gap (34% at worst), where guessing mid-gap is 31% off. That passed our mark. It gave no value for 2 more. The tests of the method as it's run here weren't blind: the calculation, and our rules for which values count, were refined after results on those cases had been seen, though nothing was fitted to them. Formation energies were checked only for 8 interstitial 3d metals in Si, and were 0.43 eV (16%) from measured ones on average, and mostly too low.", "formation_energies": "They are VASP's, all raised by 0.03 eV, which is our DFT code's difference from it on single points at a charge of 0, each with its own elements. That is because VASP's PAW files here are lighter."}, "values": {"host_band_gap_in_HSE06_eV": 1.33, "stable_charges": [0], "transition_levels": [], "formation_energy_with_fermi_level_at_valence_band_top_eV": {"0": 1.78}, "formation_energy_with_fermi_level_in_mid_gap_eV": 1.78, "growth_for_these_energies": {"favours_the_defect": "most", "chemical_potentials_from_elements_at_0_K_eV": {"B": -0.12, "Al": -0.48}, "in_equilibrium_with": ["the phases into which the crystal would decompose, in its place", "elemental Sb", "solid B₆As from the Materials Project", "solid AlSb from the Materials Project", "solid AlAs from the Materials Project"]}}, "bader_charges": {"method": "Bader's partition of r²SCAN+rVV10's density in our DFT code, on VASP's structures and spins, in units of e. They are usually much smaller than formal charges.", "by_the_cell's_charge": {"0": {"guest": -0.02, "atom_that_it_replaces": 1.99, "nearest_neighbours": [{"element": "Sb", "count": 2, "mean_charge": -1.29, "in_the_perfect_crystal": -1.91}, {"element": "As", "count": 2, "mean_charge": -1.56, "in_the_perfect_crystal": -2.06}]}}}, "second_code": {"method": "Our DFT code repeated the stable states in r²SCAN+rVV10 as single points on VASP's structures and spins, with its own PAW files and its own energies of the elements. It then searched each for a lower electronic state, with the spin free and the atoms held. The structures, the band edges, any change in a larger supercell and any hydrogen-like estimate are taken from the first calculation, so those aren't checked.", "formation_energy_from_the_elements_in_mid_gap": {"VASP_eV": 2.1, "dft_eV": 2.13, "difference_as_percent": 1.4}, "search_by_charge": {"0": "It found no state more than 0.05 eV lower."}}}, "HSE06": {"method": {"name": "HSE06 supercell at one k-point, with the atoms relaxed from where r²SCAN+rVV10 left them after a search in PBEsol, and corrected for its size, with r²SCAN+rVV10's changes of energy in a larger supercell of 96 atoms at four k-points", "program": "Our DFT code, after the semilocal runs in VASP 6.6.1, with our own scripts for the search, the relaxations and the size correction", "known_error": "As it's run here, against 18 measured levels of s and p elements on a site (13 in Si or Ge), this method was 0.08 eV off on average, or 9% of the gap (36% at worst), and mostly too high, where guessing mid-gap is 32% off. That passed our mark. The tests of the method as it's run here weren't blind: the calculation, and our rules for which values count, were refined after results on those cases had been seen, though nothing was fitted to them."}, "values": {"host_band_gap_eV": 1.34, "stable_charges": [0], "transition_levels": []}}, "DD-RSH-CAM": {"method": {"name": "DD-RSH-CAM supercell at one k-point, with the atoms relaxed from where r²SCAN+rVV10 left them after a search in PBEsol, and corrected for its size, with r²SCAN+rVV10's changes of energy in a larger supercell of 96 atoms at four k-points", "program": "Our DFT code, after the semilocal runs in VASP 6.6.1, with our own scripts for the search, the relaxations and the size correction", "known_error": "As it's run here, against 16 measured levels of s and p elements on a site (13 in Si or Ge), this method was 0.10 eV off on average, or 10% of the gap (42% at worst), and mostly too high, where guessing mid-gap is 31% off. That passed our mark. It gave no value for 2 more. The tests of the method as it's run here weren't blind: the calculation, and our rules for which values count, were refined after results on those cases had been seen, though nothing was fitted to them."}, "values": {"host_band_gap_eV": 1.42, "stable_charges": [0], "transition_levels": []}}}, "agreement": "The functionals r²SCAN+rVV10, HSE06 and DD-RSH-CAM agree that this defect stays neutral, with no donor or acceptor level. These results aren't independent: the hybrids start from r²SCAN+rVV10's structures and spins, or from each other's, and try no other charge, and r²SCAN+rVV10 takes HSE06's band edges.", "formation_energy_from_the_elements_in_mid_gap": {"about": "The guest comes from its element at 0 K, and any atom that it replaces returns to its own, so no compound limits their chemical potentials. The Fermi level is in the middle of HSE06's gap, and each method has its own lowest charge there. The elements have r²SCAN's structures and magnetic orders in each method, but for weak moments and moves worth under 0.05 eV, and any change that r²SCAN found in a larger supercell is added in each. Unless it's noted otherwise, the r²SCAN and rev-vdW-DF2 values are VASP's, shifted by our DFT code's difference from it on single points in r²SCAN. The HSE06 value comes from the same code and supercells as its levels, with no dispersion forces. The rev-vdW-DF2 value comes from single points in VASP on r²SCAN's structures and spins, at each charge within 0.5 eV of the lowest in r²SCAN. HSE06's and rev-vdW-DF2's formation energies haven't been checked against measurements.", "r²SCAN+rVV10": {"program": "VASP, shifted towards our DFT code", "charge": 0, "energy_eV": 2.13}, "HSE06": {"program": "our DFT code", "charge": 0, "energy_eV": 2.16, "by_charge_with_fermi_level_at_valence_band_top_eV": {"0": 2.16}}, "rev-vdW-DF2": {"program": "VASP, shifted towards our DFT code", "charge": 0, "energy_eV": 1.83}, "agreement": {"on_the_sign": "they agree", "spread_eV": 0.33, "spread_as_percent_of_the_mean_size": 16}}, "explaining_quantities": {"about": "These are for the first supercell, and the charges that came out stable, except those whose energy is only an estimate. Each functional relaxes from the last one's structure, and stops once it's predicted to gain under 8 meV more (16 in r²SCAN, after its first step), so distances may be a few hundredths of an Å off its own minimum, or still the last one's. One k-point can split bonds that should be equal, by as much as 6% for a soft centre in a narrow gap, and so a splitting of that size doesn't show a real distortion. A guest's move off its site may be false too. Orbitals are Kohn–Sham ones at the supercell's one k-point, which misses the band edges, and count from that functional's own valence-band top with no correction for the cell's charge, so they aren't transition levels. The nearest atoms needn't all be bonded.", "host_band_edges_on_r²SCAN+rVV10's_structure_with_the_mean_potentials_aligned": {"r²SCAN+rVV10": {"valence_band_top_eV": 0.0, "conduction_band_bottom_eV": 1.02}, "HSE06": {"valence_band_top_eV": -0.25, "conduction_band_bottom_eV": 1.08}}, "host_static_permittivity_in_r²SCAN_principal_values": [11.1, 11.1, 11.2], "r²SCAN+rVV10": {"moments_and_shares": "within VASP's atomic spheres", "nearest_atoms_of_the_replaced_atom_Å": {"As": [2.49, 2.5], "Sb": [2.63, 2.63]}, "by_charge": {"0": {"no_atom_moved_in_this_functional": true, "nearest_atoms_Å": {"As": [2.19, 2.19], "Sb": [2.32, 2.33]}, "guest_off_its_site_Å": 0.04, "largest_move_of_a_host_atom_Å": 0.33, "the_cell's_moment_μB": 0, "highest_filled_orbital": {"eV": -0.29, "percent_on_the_guest": 1}, "lowest_empty_orbital": {"eV": 1.46, "percent_on_the_guest": 5}}}}, "HSE06": {"moments_and_shares": "Hirshfeld's and Voronoi's, in our DFT code", "nearest_atoms_of_the_replaced_atom_Å": {"As": [2.5, 2.5], "Sb": [2.62, 2.62]}, "by_charge": {"0": {"nearest_atoms_Å": {"As": [2.2, 2.2], "Sb": [2.32, 2.33]}, "guest_off_its_site_Å": 0.03, "largest_move_of_a_host_atom_Å": 0.32, "the_cell's_moment_μB": 0, "highest_filled_orbital": {"eV": -0.34, "percent_on_the_guest": 1}, "lowest_empty_orbital": {"eV": 1.81, "percent_on_the_guest": 3}}}}, "DD-RSH-CAM": {"moments_and_shares": "Hirshfeld's and Voronoi's, in our DFT code", "nearest_atoms_of_the_replaced_atom_Å": {"As": [2.5, 2.5], "Sb": [2.62, 2.62]}, "by_charge": {"0": {"no_atom_moved_in_this_functional": true, "nearest_atoms_Å": {"As": [2.19, 2.2], "Sb": [2.32, 2.32]}, "guest_off_its_site_Å": 0.04, "largest_move_of_a_host_atom_Å": 0.33, "the_cell's_moment_μB": 0, "highest_filled_orbital": {"eV": -0.34, "percent_on_the_guest": 1}, "lowest_empty_orbital": {"eV": 1.88, "percent_on_the_guest": 3}}}}}, "structure": {"host": {"relaxed_in": "r²SCAN+rVV10", "relaxed_by": "our DFT code", "cell": {"a": 4.179, "c": 5.918}, "sites": [["Al", "2g", 0, 0.5, 0.2691], ["Sb", "1a", 0, 0, 0], ["As", "1c", 0.5, 0.5, 0.5]], "starting_structure": "an ordered model of a disordered alloy, made by putting other elements into a structure from the Materials Project or the Crystallography Open Database and relaxing it with the learned potential PET-OMat"}, "defect_in_r²SCAN+rVV10": {"supercell_vectors_Å": [[-4.179, -8.358, -5.918], [4.179, -8.358, 5.918], [-8.358, 4.179, 5.918]], "the_16_nearest_atoms_from_the_guest_by_charge_Å": {"0": [["As", -1.81, 0.0, 1.23], ["As", 1.82, -0.01, 1.21], ["Sb", 0.0, 1.88, -1.36], ["Sb", 0.01, -1.88, -1.37], ["Al", 2.02, -2.07, 2.68], ["Al", -2.02, 2.05, 2.69], ["Al", 2.03, 2.06, 2.68], ["Al", -2.03, -2.06, 2.68], ["Al", 4.07, -0.02, -0.01], ["Al", -4.08, 0.02, 0.05], ["Al", -0.02, -4.15, 0.04], ["Al", 0.01, 4.15, 0.04], ["Al", -2.04, -2.04, -3.1], ["Al", 2.04, 2.06, -3.1], ["Al", -2.05, 2.05, -3.1], ["Al", 2.05, -2.06, -3.1]]}}}, "notes": {"on all the methods": ["Charges from +2 to −2 were calculated, in a supercell of 48 atoms whose images lie 11.1 Å apart. There, at one mean-value k-point, away from Γ, VASP relaxed 23 defect structures with PBEsol, and then, with r²SCAN+rVV10, the best at each charge that the defect held. A relaxation stops, often at its first step in the second functional, once it is predicted to gain under 4 meV more in the first or 8 meV in the second (16 after its first step), and that gain is counted. One that runs out of steps may have up to 50 meV left. The size correction (after Kumagai and Oba) uses a static permittivity of 11.1 to 11.2 by axis. Of the structures in PBEsol, 4 began from random distortions, at a charge of 0. Where PBEsol left other forms near the best there, the lowest few were relaxed in r²SCAN+rVV10 too. That stage found no clearly lower state that is counted.", "An electron that might trap itself beside it wasn't sought.", "Only the nearest neighbours are listed, so longer bonds may be left out.", "Every value leaves out spin–orbit coupling, which in r²SCAN+rVV10 narrows the host's gap by 0.17 eV (17%).", "The host was relaxed with its symmetry kept. On a coarser k-mesh that both codes took, VASP's gap with the supercell's PAW files differs from our DFT code's in HSE06 by +0.025 eV (+1.9%), and in DD-RSH-CAM by +0.101 eV (+7.2%). The conduction-band bottom is set by our DFT code's gap, so depths below it from VASP's cells would change by as much against VASP's own.", "DD-RSH-CAM's share of exact exchange comes from the electronic permittivity in r²SCAN, and wasn't made self-consistent. Fitted to the screening in the random-phase approximation on r²SCAN's bands, its inverse range is 1.17 Å⁻¹.", "The search can still miss a lower structure. In 91 settled defects of a random sample, twelve further random starting structures at each charge that they held lowered the least energy at some Fermi level by over 0.1 eV in 11, in r²SCAN's first supercell. The median of those falls was 0.4 eV (17% of the gap), and the largest 1.9 eV. Counting unstable charges too, 27 of 424 states fell by over 0.1 eV. This record's values include no such further random structures.", "To scale any error here, 0.1 eV is 7.5% of this crystal's gap in HSE06. The tests and other runs of ours that the methods' notes cite mostly used earlier builds of the programs."], "on r²SCAN+rVV10": ["Aligned by the mean electrostatic potential, HSE06's valence-band top lies 0.25 eV below r²SCAN+rVV10's, and its conduction-band bottom 0.06 eV above r²SCAN+rVV10's, whose gap is 1.02 eV with the supercell's settings. Unless it is said below, a deep level stays put while those edges move, so its depth changes by that edge's shift.", "With r²SCAN+rVV10, VASP also relaxed the states that are stable or nearly so in a larger supercell, of 96 atoms whose images lie 14.5 Å apart, and corrected them likewise. That changed their energies by −0.01 eV at 0. In that cell they and the perfect crystal were last relaxed with four k-points in place of one, which by itself changed their energies by up to 0.01 eV. The results include those changes, while the structures are the first cell's. Any other charge takes the change of the nearest one that was repeated. Counting from the valence-band top, the first cell alone gave no level in the gap.", "The defect is neutral at every Fermi level, with no level in the gap.", "At a charge of 0, it has 2 As at 2.19 Å and 2 Sb at 2.32 Å, where Al had 2 As at 2.50 Å and 2 Sb at 2.63 Å.", "These energies put the crystal 37 meV per atom above its competing phases of other formulas, so it is taken as level with them, which narrows the chemical potentials' range or fixes them.", "The chemical potentials rest on energies at 0 K in r²SCAN+rVV10, by our DFT code, of the elements, the host and any competing phases, each relaxed within its symmetry and searched for lower magnetic states in small cells. Those phases were picked from lists of known and predicted crystals by earlier calculations and learned potentials' estimates, so one may have been missed. Unmeasured cells that seem to be only the host with a little of the guest weren't counted."], "on HSE06": ["Our DFT code then relaxed the perfect cell and one of the defect's structures in HSE06, on the same lattice but without dispersion forces. The perfect cell's atoms moved by up to 0.01 Å, which gained 0.01 eV, and the defect's structures were given the same moves beforehand. The valence-band top and the gap of 1.34 eV are HSE06's by our DFT code for the crystal's own cell, whose atoms were relaxed likewise, but on a k-mesh and with its symmetry kept. That widened the gap by 0.01 eV.", "At each structure's end our DFT code searched for a lower electronic state, with the net spin free. The atoms were held in that search, so it can miss a state that is lower only once they have moved. For the states that count it found none more than 0.03 eV lower.", "With r²SCAN+rVV10, VASP also relaxed the states that are stable or nearly so in a larger supercell, of 96 atoms whose images lie 14.5 Å apart, and corrected them likewise. That changed their energies by −0.01 eV at 0. In that cell they and the perfect crystal were last relaxed with four k-points in place of one, which by itself changed their energies by up to 0.01 eV. HSE06 wasn't run in that cell, and its energies at those charges are given the same changes. Any other charge takes the change of the nearest one that was repeated.", "The defect is neutral at every Fermi level, with no level found in the gap. No positive state was found to be stable in the gap. No negative state was found to be stable in the gap.", "Counting from the valence-band top, the study from r²SCAN+rVV10's energies, in HSE06's gap of 1.33 eV on r²SCAN's structure, has no level in the gap.", "At a charge of 0, it has 2 As at 2.20 Å and 2 Sb at 2.33 Å, where Al had 2 As at 2.50 Å and 2 Sb at 2.62 Å.", "The defect's own relaxation in HSE06 gained 0.00 eV at 0."], "on DD-RSH-CAM": ["Our DFT code then relaxed the perfect cell and one of the defect's structures in DD-RSH-CAM, on the same lattice but without dispersion forces. The perfect cell's atoms moved by up to 0.01 Å, which gained 0.01 eV, and the defect's structures were given the same moves beforehand. The valence-band top and the gap of 1.42 eV are DD-RSH-CAM's by our DFT code for the crystal's own cell, whose atoms were relaxed likewise, but on a k-mesh and with its symmetry kept. That widened the gap by 0.01 eV. DD-RSH-CAM's share of exact exchange falls from 100% at short range to 11% at long range, which is the inverse of the crystal's electronic permittivity, and is half way between at 0.4 Å.", "At each structure's end our DFT code searched for a lower electronic state, with the net spin free. The atoms were held in that search, so it can miss a state that is lower only once they have moved. For the states that count it found none more than 0.03 eV lower.", "With r²SCAN+rVV10, VASP also relaxed the states that are stable or nearly so in a larger supercell, of 96 atoms whose images lie 14.5 Å apart, and corrected them likewise. That changed their energies by −0.01 eV at 0. In that cell they and the perfect crystal were last relaxed with four k-points in place of one, which by itself changed their energies by up to 0.01 eV. DD-RSH-CAM wasn't run in that cell, and its energies at those charges are given the same changes. Any other charge takes the change of the nearest one that was repeated.", "The defect is neutral at every Fermi level, with no level found in the gap. No positive state was found to be stable in the gap. No negative state was found to be stable in the gap.", "Counting from the valence-band top, the study from r²SCAN+rVV10's energies, in HSE06's gap of 1.3 eV, has no level in the gap.", "At a charge of 0, it has 2 As at 2.19 Å and 2 Sb at 2.32 Å, where Al had 2 As at 2.50 Å and 2 Sb at 2.62 Å.", "The defect's own relaxation in DD-RSH-CAM gained 0.00 eV at 0."]}, "run_times": ["HSE06 single point, with a search for lower states, in our DFT code (48 atoms): 320 s on 8 vCPUs (Intel Xeon).", "HSE06 relaxation, with a search for lower states, in our DFT code, 2 runs (48 atoms): 101 to 323 s each on 8 vCPUs (AMD EPYC, Intel Xeon).", "HSE06 band edges of the host in our DFT code (4 atoms): 5 s on 16 vCPUs (AMD EPYC).", "HSE06 relaxation of the host's own cell in our DFT code (4 atoms): 9 s on 8 vCPUs (AMD EPYC).", "HSE06 band edges of the host in our DFT code (4 atoms): 7 s on 8 vCPUs (AMD EPYC).", "DD-RSH-CAM single point, with a search for lower states, in our DFT code (48 atoms): 194 s on 8 vCPUs (Intel Xeon).", "DD-RSH-CAM relaxation, with a search for lower states, in our DFT code, 2 runs (48 atoms): 109 to 241 s each on 8 vCPUs (AMD EPYC, Intel Xeon).", "DD-RSH-CAM band edges of the host in our DFT code (4 atoms): 6 s on 16 vCPUs (AMD EPYC).", "DD-RSH-CAM relaxation of the host's own cell in our DFT code (4 atoms): 16 s on 8 vCPUs (Intel Xeon).", "DD-RSH-CAM band edges of the host in our DFT code (4 atoms): 11 s on 8 vCPUs (AMD EPYC).", "HSE06 single point of a reference in our DFT code, 2 runs (1 to 12 atoms): 11 to 18 s each on 8 vCPUs (AMD EPYC).", "r²SCAN+rVV10 single point, with a search for lower states, in our DFT code, 2 runs (48 atoms): 29 to 95 s each on 8 vCPUs (AMD EPYC, Intel Xeon).", "r²SCAN+rVV10 single point of a reference in our DFT code, 2 runs (1 to 12 atoms): 4 s each on 8 vCPUs (AMD EPYC)."]}